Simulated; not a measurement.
{"formula": "Ba5Mg2", "space_group": "Ibam", "property": "surface energy and work function", "of": {"face": "(1 1 0)", "termination": "Ba, with Mg at 0.37 Å beneath it as cut"}, "method": {"name": "r²SCAN on a slab", "program": "dft", "known_error": "In our r²SCAN tests on four faces of Fe and Ni, work functions were 0.25 to 1.0 eV too low, and Fe's mean surface energy matched measurement; other magnets' are untested."}, "notes": ["The slab was started in the crystal's magnetic order, and no other was tried at the face.", "The surface stress is rough: in our test on one face of a metal, it went from 0.8 to 1.9 N/m with the mesh and the thickness.", "The cut breaks 9.4 Ba–Mg (3.76 to 4.08 Å) and 8.2 Ba–Ba (4.12 to 4.83 Å) bonds per nm², for the two new faces together.", "The slab is bare and stoichiometric. A learned potential (PET-OMat) chose its cut and starting positions, from which r²SCAN relaxed it. A reconstruction may have been missed, and no other thickness was tried."], "caution": "Some of these results are doubtful; see the notes after them.", "structure": {"cell": {"a": 9.531, "b": 18.475, "c": 8.205}, "sites": [["Ba", "4a", 0, 0, 0.25], ["Ba", "8g", 0, 0.2291, 0.25], ["Ba", "8j", 0.1504, 0.4188, 0], ["Mg", "8j", 0.2366, 0.6238, 0]], "relaxed_in": "r²SCAN", "starting_structure": "a calculated one from the Alexandria database", "slab": {"atoms": 28, "thickness_A": 16.9, "surface_cell": {"a": 8.2, "b": 11.18, "gamma": 68.5}}}, "values": {"surface_energy_J_per_m2": 0.36, "work_function_eV": 2.34, "tensile_surface_stress_averaged_over_directions_N_per_m": 0.2, "outer_atoms_move_out_from_slab_middle_A": {"Ba": 0.02}}, "ground_state": {"method": "r²SCAN", "program": "dft", "energy_above_hull_meV_per_atom": 34, "magnetic_order": "ferromagnetic", "kind_of_order_is_decided_in_this_method": false}, "notes_on_the_results": {"notes": ["The atoms of so soft a crystal can stay where the learned potential left them, with forces under the limit, so the outer atoms' moves are unsure.", "Another cut of this face gives 0.4 J/m².", "The remaining notes are on the crystal's structure and ground state.", "The magnetic order is undecided, since no other order was obtained on this structure. DFT often gives a metal weak moments that the real one lacks, so this one's may not be real.", "A distortion to a lower symmetry shifts atoms by up to 0.01 Å, which is averaged out in the structure that is given."]}, "run_times": {"this_property": ["The learned potential PET-OMat, first guess at the structure, which DFT may not use (14 atoms): 8 s on 4 vCPUs (AMD EPYC).", "The learned potential PET-OMat, screening and relaxations of candidate slabs, 3 runs (at most 96 atoms): from 48 s (1 face) to 3.3 min (13 faces) on 16 vCPUs, summing to 5.0 min.", "r²SCAN relaxation in a fixed cell, 5 runs (spin-polarised, cell with vacuum): from 4.7 min (28 atoms, 20 k-points, 4 steps) to 46 min (56 atoms, 8 k-points, 6 steps) on 16 vCPUs, summing to 90 min.", "r²SCAN single point, 9 runs (spin-polarised): from 3.7 min (14 atoms, 392 k-points) to 31 min (56 atoms, 18 k-points, cell with vacuum) on 16 vCPUs, summing to 89 min.", "Together these used 49 vCPU-hours.", "These runs were for 5 cuts of its faces together."]}}